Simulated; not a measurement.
{"formula": "Gd2Fe12P7", "space_group": "Pm", "property": "magnetic moments under pressure", "method": {"name": "r²SCAN, from cells of slightly less and more volume with the shape and atoms relaxed, at 0 K", "program": "dft", "known_error": "In our tests of r²SCAN on three strongly magnetic metals, the net moment's fall with pressure was within 12% of the measured one in two of them, but three times too small in YFe₂, and in 29 crystals whose d ln m/d ln V was 1 or more, another meta-GGA found no magnetic order in half, and typically differed by a factor of two in the rest."}, "notes": ["The remaining notes are on the crystal's structure and ground state.", "r²SCAN puts the magnetic metals Cr, Fe and Co too low in energy beside many of their compounds, so one that has been made can seem unstable, most of all where that element is among its competing phases.", "A non-collinear magnetic order, of which none was calculated, may be lower.", "r²SCAN can give a metal moments that are too large, or that the real one lacks, and can choose the wrong order."], "caution": "The crystal's structure or ground state is in some doubt; see the notes after the results.", "values": {"log_moment_slope_with_log_volume": 1.31, "hydrostatic_bulk_modulus_GPa": 116}, "structure": {"cell": {"a": 9.273, "b": 3.614, "c": 9.329, "beta": 119.34}, "sites": [["Gd", "1a", 0, 0, 0], ["Gd", "1b", 0.3318, 0.5, 0.669], ["Fe", "1a", 0.0873, 0, 0.382], ["Fe", "1a", 0.2951, 0, 0.9082], ["Fe", "1a", 0.3897, 0, 0.212], ["Fe", "1a", 0.6189, 0, 0.7087], ["Fe", "1a", 0.7789, 0, 0.1762], ["Fe", "1a", 0.8209, 0, 0.6092], ["Fe", "1b", 0.0493, 0.5, 0.7649], ["Fe", "1b", 0.2321, 0.5, 0.2849], ["Fe", "1b", 0.5552, 0.5, 0.1345], ["Fe", "1b", 0.5774, 0.5, 0.4675], ["Fe", "1b", 0.7088, 0.5, 0.9435], ["Fe", "1b", 0.8973, 0.5, 0.4322], ["P", "1a", 0.0816, 0, 0.6348], ["P", "1a", 0.375, 0, 0.4548], ["P", "1a", 0.5487, 0, 0.9268], ["P", "1a", 0.6709, 0, 0.3401], ["P", "1b", 0.2528, 0.5, 0.0334], ["P", "1b", 0.7945, 0.5, 0.75], ["P", "1b", 0.9412, 0.5, 0.2023]], "relaxed_in": "r²SCAN", "starting_structure": "a calculated one from the Materials Project"}, "ground_state": {"method": "r²SCAN", "program": "dft", "energy_above_hull_meV_per_atom": 40, "magnetic_order": "ferrimagnetic", "kind_of_order_is_decided_in_this_method": false}, "notes_on_the_results": {"notes": ["With 2% less and more volume (steps of 0.02 in ln V), and the shape and atoms relaxed, in the same magnetic order, the pressure changes by +2.35 and −2.29 GPa, which is a bulk modulus of 116 GPa. Each 1% of volume changes a by 0.27%, b by 0.37% and c by 0.34%, and the angles too.", "The integral of the spin density's size, which is 2.12 μB per atom, changes by −2.97% when squeezed and by +2.28% when stretched, so d ln m/d ln V is 1.31. The net moment changes by +0.567 and −0.341 μB per formula unit.", "The remaining notes are on the crystal's structure and ground state.", "The crystal's relaxation began in space group P-6 with 21 atoms in the primitive cell, and didn't keep that symmetry.", "The magnetic order is undecided, since the lowest states are too close to rank with confidence."]}, "run_times": {"this_property": ["r²SCAN relaxation in a fixed cell, 9 runs (21 atoms, 320 k-points, spin-polarised): from 2.2 min (4 steps) to 9.7 min (7 steps) on 16 vCPUs, summing to 49 min."]}}